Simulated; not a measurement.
{"formula": "Ag2Ni2AsO6", "space_group": "C2/m", "property": "magnetocrystalline anisotropy and orbital moments", "method": {"name": "r²SCAN with spin–orbit coupling, by second variation with a local stand-in for r²SCAN's exchange–correlation kernel in the spins' response", "program": "dft", "known_error": "On 20 ferromagnetic metals in our tests, given their measured structures and orders, it had the measured easy direction for 15 and the anisotropy constant within a factor of two for 10, but another order can reverse its sign."}, "notes": ["These values belong to the calculated collinear order, which may well not be the real one, and another order would have others.", "The finest k-mesh has 2,400 points, with 82 empty bands and a smearing of 0.1 eV.", "An element's sites are numbered as they come in the structure.", "The remaining notes are on the crystal's structure and ground state.", "r²SCAN+U can choose the wrong magnetic order, or give one to a crystal that really has none."], "caution": "The crystal's structure or ground state is in some doubt; see the notes after the results.", "values": {"anisotropy_constant_MJ_per_m3": null}, "structure": {"cell": {"a": 5.047, "b": 8.85, "c": 5.951, "beta": 90.41}, "sites": [["Ag", "4g", 0, 0.1592, 0], ["Ni", "4h", 0, 0.3362, 0.5], ["As", "2c", 0, 0, 0.5], ["O", "4i", 0.2995, 0, 0.6684], ["O", "8j", 0.1524, 0.1544, 0.3296]], "relaxed_in": "r²SCAN+U (U = 2.4 eV on Ni)", "starting_structure": "a calculated one from the Alexandria database"}, "ground_state": {"method": "r²SCAN+U", "program": "dft", "energy_above_hull_meV_per_atom": 30, "magnetic_order": "ferromagnetic", "kind_of_order_is_decided_in_this_method": false}, "notes_on_the_results": {"notes": ["None of the figures below is given as a value, since it is an oxide or a halide that comes out as a metal, which is often false and then spoils the anisotropy.", "Spin–orbit coupling is added to the collinear state by second variation. In r²SCAN the spin moments within atomic spheres are Ag −0.06, Ni 1.41, O1 0.03, O2 0.04 μB. This calculation leaves out the U, so its moments and gap differ from the ground state's. The net spin moment gives μ₀M = 0.26 T.", "The easiest direction comes out as b. Spins along [1 0 −0.10] cost 0.0076 meV per magnetic atom more, and along [0.15 0 1], the hardest, 0.1691. The barrier between the first two is K = 0.018 MJ/m³, to within about 0.023 from the k-points and their smearing.", "Orbital moments within atomic spheres, in second variation, with the spins along b and then along [1 0 −0.10], and positive where parallel to the atom's spin: Ag 0.019 and 0.015; Ni 0.056 and 0.058; O2 0.003 and 0.002 μB.", "The remaining notes are on the crystal's structure and ground state.", "The magnetic order is undecided, since the lowest states are too close to rank with confidence.", "The ground state's Fermi level lies about 0.6 eV below a gap of about 1.3 eV, with 1 hole between them for every 11 atoms.", "The crystal comes out as a metal with its U, which suits insulators: a U favours moments, and an order of charges or orbitals that would open a gap can be missed."]}, "run_times": {"this_property": ["r²SCAN single point with force-theorem magnetic anisotropy, 2 runs (11 atoms, 300 k-points, spin-polarised): 48 s and 2.5 min (2,400-point k-mesh for the non-self-consistent bands) on 16 vCPUs (AMD EPYC).", "pymatgen, Ewald sums of magnetic dipoles: 1 s on 4 vCPUs (AMD EPYC).", "Together these used 52 vCPU-minutes."]}}